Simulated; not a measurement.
{"formula": "FeCm2SbO7", "space_group": "Imma", "property": "Mössbauer parameters", "of": {"nucleus": "121Sb"}, "method": {"name": "r²SCAN", "program": "dft", "known_error": "In our tests its isomer shifts missed 16 measured ones by 0.5 mm/s on average, and its quadrupole couplings missed 83 measured ones of various elements, three of them Sb's, by 10% in the median."}, "notes": ["The parameters are for atoms at rest. Velocities are for the γ ray of 37.13 keV. They are calculated without the U, on the structure and in the magnetic order that r²SCAN+U gave. The coupling is eQVzz, for the ground level's tabulated quadrupole moment Q of −543 mb (Stone, IAEA, INDC(NDS)-0833, 2021).", "The hyperfine field rests on the calculated magnetic order, leaves out its orbital and dipolar parts, and isn't given as a value. At Sb in Pd₂MnSb it was 15% too large (Phys. Rev. C 13, OSTI 7362589).", "The isomer shift is against InSb, from the density at the nucleus by a straight line that is fitted to the measured shifts of 16 sites. In our tests that line put InSb itself at +0.47 mm/s, and not at zero. How well it ranks similar crystals hasn't been tested.", "Spin–orbit coupling is left out, which can move the gradients at and beside Cm and Sb. In our tests it moved some heavy elements' by next to nothing, and Bi's in Bi₂Se₃ by over half.", "The gradients are those of the magnetic state, whose order, uneven filling of the orbitals or slight distortion can give a site a gradient or an asymmetry that the structure's symmetry forbids.", "The remaining notes are on the crystal's structure and ground state.", "Nearly all the compounds of Cm from which the hull is built are copies of like elements' compounds, so a missing competing phase is likelier than usual.", "In our tests on oxides, the gap in r²SCAN with a U missed measured ones by 0.5 eV on average, and was about as often too wide as too narrow.", "With spin–orbit coupling a gap in r²SCAN+U is usually too narrow, so it needn't be nearer the real one than the gap without.", "r²SCAN+U can choose the wrong magnetic order, or give one to a crystal that really has none."], "values": {"sites": {"Sb": {"isomer_shift_mm_per_s": 7.7, "quadrupole_coupling_mm_per_s": -5.54, "Vzz_1e21_V_per_m2": 12.6, "asymmetry": 0.31, "Vzz_axis": "along b", "contact_hyperfine_field_T": null}}}, "structure": {"cell": {"a": 7.334, "b": 7.429, "c": 10.406}, "sites": [["Fe", "4c", 0.25, 0.25, 0.25], ["Cm", "4a", 0, 0, 0], ["Cm", "4d", 0.25, 0.25, 0.75], ["Sb", "4b", 0, 0, 0.5], ["O", "4e", 0, 0.25, 0.1671], ["O", "4e", 0, 0.25, 0.5748], ["O", "4e", 0, 0.25, 0.8738], ["O", "16j", 0.1992, 0.0395, 0.3752]], "relaxed_in": "r²SCAN+U (U = 2.5 eV on Fe)", "starting_structure": "a guess, made by putting other elements into another crystal's structure, with its cell estimated from like compounds, by learned potentials and a fit to DFT's volumes"}, "ground_state": {"method": "r²SCAN+U", "program": "dft", "energy_above_hull_meV_per_atom": 1, "magnetic_order": "antiferromagnetic"}, "notes_on_the_results": {"notes": ["At Sb the calculation gives a contact hyperfine field of size 2.8 T.", "By Löwdin's projections, Sb's valence shell holds 0.99 s and 1.77 p electrons, of which the p orbital along the axis of Vzz holds 0.58 electrons, and the two across it 0.59 each on average. These counts move charge from anions to cations, so they compare only between sites with like neighbours, and to about 0.03 electron. In our tests an imbalance of under 0.2 electron followed the gradient poorly. In a few test crystals an s electron was worth about −19 mm/s of shift, and a p electron +1."]}, "run_times": {"this_property": ["r²SCAN single point, 3 runs (22 atoms, spin-polarised): from 27 s (3×3×3 k-mesh) to 2.0 min (5×5×5 k-mesh) on 16 vCPUs (Intel Xeon), summing to 4.1 min.", "r²SCAN single point with electric field gradients (22 atoms, 5×5×5 k-mesh, spin-polarised): 49 s on 16 vCPUs (AMD EPYC).", "Together these used 78 vCPU-minutes."]}}